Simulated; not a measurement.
{"formula": "CsNa2BSe3", "space_group": "Pmmn", "property": "Bader charges", "method": {"name": "r²SCAN+rVV10, with Bader's analysis of the density", "program": "our DFT code", "known_error": "In our tests on over 100 crystals, our DFT code's and VASP's mean charges of an element differed by 0.01 e in the median, and by about 0.3 e at most, in perchlorates, where our DFT code's match a calculation with all the electrons."}, "notes": ["A Bader charge is not an oxidation state: in a salt it's usually smaller, and in an alloy it also counts how the atoms share the space.", "Our own script averages the atoms' charges, and gives any maximum of the density on a bond between two like atoms of a non-metal or metalloid to those atoms.", "The remaining notes are on the crystal's structure and ground state.", "The gap in r²SCAN+rVV10 is typically 20 to 30% too narrow, by our tests."], "structure": {"origin_choice": 2, "cell": {"a": 7.325, "b": 7.61, "c": 7.05}, "sites": [["Cs", "2a", 0.25, 0.25, 0.1046], ["Na", "4e", 0.25, 0.5295, 0.6257], ["B", "2b", 0.25, 0.75, 0.2283], ["Se", "2b", 0.25, 0.75, 0.9529], ["Se", "4f", 0.52, 0.25, 0.6274]], "relaxed_in": "r²SCAN+rVV10", "starting_structure": "a calculated one, made by putting other elements into a structure from the Materials Project or the Crystallography Open Database and relaxing it with the learned potential PET-OMat"}, "values": {"mean_charges_e": {"Cs": 0.8, "Na": 0.85, "B": 0.96, "Se": -1.15}, "mean_basin_volumes_Å3": {"Cs": 41.2, "Na": 9.9, "B": 8.4, "Se": 42.4}}, "ground_state": {"method": "r²SCAN+rVV10", "program": "our DFT code", "energy_above_hull_meV_per_atom": 6, "magnetic_order": "none"}, "run_times": {"this_property": ["Our DFT code, r²SCAN+rVV10 single point with Bader charges (14 atoms, 96 k-points): 49 s on 4 vCPUs (Intel Xeon)."]}}